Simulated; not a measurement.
{"formula": "Y5Ga2Sb", "space_group": "I4/mcm", "property": "optical response and colour of a metal", "method": {"name": "r²SCAN", "program": "dft", "known_error": "In our tests on 21 metals, its reflectance near 633 nm missed the measured one by 4 percentage points in the median, but by 19 to 28 in copper, TiN and AuAl₂, and in an earlier test by 38 in VN."}, "notes": ["The spectrum is that of independent particles, without local fields or spin–orbit coupling. The free electrons' damping isn't calculated, but taken as 0.1 eV. The transitions between bands are smeared by 0.1 eV, and their lifetimes, which would smooth peaks and dips, are left out.", "A reflectance is a flat surface's at normal incidence, and the colour is that of its mirror reflection in daylight. They and ε are means over polarisations. The film is free-standing and has that mean ε, and the sunlight is AM1.5G. The sphere is far smaller than the wavelength, and a value for a range is a mean over photon energy. The dip is the lowest clear local minimum from 390 to 750 nm, and its place is only rough.", "The lowest plasmon is taken as the first energy at which ε₁ rises through zero with an ε₂ under 2, or under 5 if that zero is sharp. The strongest peak of energy loss can lie far higher. Over 8 eV ε₁ often grazes zero, so the plasmon can be many eV wide, and another zero could have counted. Its energy hasn't been tested against measurement."], "structure": {"cell": {"a": 8.081, "c": 12.99}, "sites": [["Y", "4c", 0, 0, 0], ["Y", "16l", 0.155, 0.655, 0.1422], ["Ga", "8h", 0.353, 0.853, 0], ["Sb", "4a", 0, 0, 0.25]], "relaxed_in": "r²SCAN", "starting_structure": "a calculated one from the Alexandria database"}, "values": {"unscreened_plasma_energy_of_free_electrons_eV": 2.18, "least_unscreened_plasma_energy_over_polarisations_eV": 1.99, "polarisation_of_plasmon_and_onset": "along c", "lowest_plasmon_eV": 13.76, "interband_onset_eV": null, "reflectance_percent": {"450 nm": 34, "550 nm": 47, "633 nm": 50, "650 nm": 51}, "permittivity_at_633_nm": {"ε1": -1.3, "ε2": 15}, "dip_in_reflectance": {"wavelength_nm": 440, "reflectance_percent": 34}, "interband_ε2": {"0.5 eV": 41, "0.75 eV": 23, "1 eV": 23, "1.25 eV": 25, "1.5 eV": 25, "2 eV": 14, "3 eV": 9.7, "5 eV": 7.7}, "plasmonic_quality_−ε1/ε2_at_633_nm": 0.09, "colour_CIELAB": {"L*": 74, "a*": 1, "b*": 13, "C*": 13}, "sunlight_absorbed_by_an_opaque_piece_percent": 50, "daylight_through_a_10_nm_film_percent": 37, "width_of_hyperbolic_range_eV": 0.0, "absorption_of_a_small_sphere_in_water_um2_per_um3": {"400 to 700 nm": 20, "700 to 1350 nm": 5.7}, "mean_interband_ε2_from_800_to_2500_nm": 25}, "ground_state": {"method": "r²SCAN", "program": "dft", "energy_above_hull_meV_per_atom": 11, "magnetic_order": "none"}, "notes_on_the_results": {"notes": ["The free electrons' plasma energy is 2.18 eV (2.0 across c and 2.5 along c). The plasmon is given for light polarised along c, where the crystal conducts best. That polarisation's ε₁ first rises through zero at 0.73 eV, but with an ε₂ of 27 that is too damped to count as a plasmon. The lowest zero that is sharp, or has little loss, is the plasmon at 13.76 eV.", "Up to 8 eV, the mean ε₂ of the transitions between bands has a local peak of 10 at 3.6 eV. For light polarised along c, the ε₂ of the transitions between bands is already over 1 at 0.3 eV, the lowest energy that is looked at, so no onset is given. A clear window, in which it stays under 1 just above the plasmon, is looked for only where the plasmon lies under 5 eV.", "The absorption of a small sphere of it in water has no strong, clear peak between 0.5 and 5 eV, but rises to 67 μm² per μm³ by 5 eV. The sphere's plasmon needs ε₁ near −3.5 and a small ε₂.", "From 3.33 eV to 3.69 eV, ε₁ is negative for one polarisation and positive for another, and that is the widest of several such stretches. But to count as hyperbolic it has to be larger in size than ε₂ in both, and no such range is 0.05 eV wide. Within that stretch it comes nearest at 3.60 eV, where ε is 3.2 + 11i across c and −0.64 + 8.2i along c."]}, "run_times": {"this_property": ["r²SCAN single point with independent-particle optics (16 atoms, 144 k-points, 36-point k-mesh for the optics, 264 bands, k·p interpolation between the k-points): 1.9 min on 4 vCPUs (AMD EPYC)."]}}